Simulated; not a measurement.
{"formula": "Li2AgSb", "space_group": "F-43m", "property": "elastic stiffness", "method": {"name": "r²SCAN, from the stresses under strains of about 1% with the atoms relaxed, at 0 K", "program": "dft", "known_error": "In our tests of r²SCAN on semiconductors and insulators without moments, the bulk modulus was typically 6% from the measured one (167 crystals), and the shear modulus 4%, mostly too high (57)."}, "notes": ["The constants are the independent ones, in Voigt's notation.", "The first three moduli are a polycrystal's, as Hill's means of Reuss's and Voigt's bounds, and they give the sound speeds and the Debye temperature. The hydrostatic bulk modulus is a single crystal's, in the limit of zero pressure. The minimum conductivity is Cahill's estimate of what vibrations alone would carry in the same solid fully disordered, at high temperature, and isn't the crystal's.", "An elastically stable crystal can still have unstable vibrations.", "The values leave out spin–orbit coupling.", "The remaining notes are on the crystal's structure and ground state.", "With spin–orbit coupling a gap in r²SCAN is usually too narrow, so it needn't be nearer the real one than the gap without."], "caution": "Some of these results are doubtful; see the notes after them.", "structure": {"cell": {"a": 6.615}, "sites": [["Li", "4a", 0, 0, 0], ["Li", "4c", 0.25, 0.25, 0.25], ["Ag", "4b", 0.5, 0.5, 0.5], ["Sb", "4d", 0.75, 0.75, 0.75]], "relaxed_in": "r²SCAN", "starting_structure": "a measured one from the Crystallography Open Database"}, "values": {"bulk_modulus_GPa": 50.3, "shear_modulus_GPa": 24.2, "young_modulus_GPa": 62.5, "poisson_ratio": 0.29, "elastically_stable": true, "elastic_constants_GPa": {"C11": 59.5, "C12": 45.8, "C44": 52.1}, "density_g_per_cm3": 5.59, "hydrostatic_bulk_modulus_GPa": 50.3, "bulk_modulus_bounds_GPa": [50.3, 50.3], "shear_modulus_bounds_GPa": [14.4, 34.0], "universal_anisotropy_index": 6.8, "bulk_over_shear_modulus": 2.08, "young_moduli_along_x_y_z_GPa": [19.7, 19.7, 19.7], "linear_compressibilities_along_x_y_z_per_TPa": [6.62, 6.62, 6.62], "longitudinal_sound_speed_km_per_s": 3.84, "transverse_sound_speed_km_per_s": 2.08, "mean_sound_speed_km_per_s": 2.32, "debye_temperature_K": 263, "minimum_lattice_thermal_conductivity_W_per_m_K": 0.65}, "ground_state": {"method": "r²SCAN", "program": "dft", "energy_above_hull_meV_per_atom": 0, "magnetic_order": "none"}, "notes_on_the_results": {"notes": ["The crystal is so anisotropic that its polycrystal's shear modulus, and what follows from that, is only a rough guide.", "The remaining notes are on the crystal's structure and ground state.", "Learned potentials relaxed some other structures of this formula and put them higher, and DFT didn't calculate them, so one may still be lower.", "Without spin–orbit coupling, a narrow gap in r²SCAN of a compound of Sb, Te, Hg or Tl can be too wide as well as too narrow."]}, "run_times": {"this_property": ["r²SCAN relaxation in a fixed cell for the elastic constants, 2 runs (4 atoms, 9×9×9 k-mesh, 3 steps): 18 to 23 s each on 4 vCPUs (AMD EPYC)."]}}